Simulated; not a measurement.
{"formula": "La2MgRh4P3", "space_group": "P-4m2", "property": "optical response and colour of a metal", "method": {"name": "r²SCAN", "program": "dft", "known_error": "In our tests on 21 metals, its reflectance near 633 nm missed the measured one by 4 percentage points in the median, but by 19 to 28 in copper, TiN and AuAl₂, and in an earlier test by 38 in VN."}, "notes": ["The spectrum is that of independent particles, without local fields or spin–orbit coupling. The free electrons' damping isn't calculated, but taken as 0.1 eV. The transitions between bands are smeared by 0.1 eV, and their lifetimes, which would smooth peaks and dips, are left out.", "A reflectance is a flat surface's at normal incidence, and the colour is that of its mirror reflection in daylight. They and ε are means over polarisations. The film is free-standing and has that mean ε, and the sunlight is AM1.5G. The sphere is far smaller than the wavelength, and a value for a range is a mean over photon energy. The dip is the lowest clear local minimum from 390 to 750 nm, and its place is only rough.", "r²SCAN misplaces the f levels of La, so the transitions from or to them are unreliable.", "The lowest plasmon is taken as the first energy at which ε₁ rises through zero with an ε₂ under 2, or under 5 if that zero is sharp. The strongest peak of energy loss can lie far higher. Over 8 eV ε₁ often grazes zero, so the plasmon can be many eV wide, and another zero could have counted. Its energy hasn't been tested against measurement."], "values": {"unscreened_plasma_energy_of_free_electrons_eV": 2.92, "least_unscreened_plasma_energy_over_polarisations_eV": 2.31, "polarisation_of_plasmon_and_onset": "across c", "lowest_plasmon_eV": 15.84, "interband_onset_eV": null, "reflectance_percent": {"450 nm": 47, "550 nm": 44, "633 nm": 44, "650 nm": 44}, "permittivity_at_633_nm": {"ε1": 6.2, "ε2": 15}, "dip_in_reflectance": {"wavelength_nm": 630, "reflectance_percent": 44}, "interband_ε2": {"0.5 eV": 48, "0.75 eV": 32, "1 eV": 32, "1.25 eV": 25, "1.5 eV": 15, "2 eV": 15, "3 eV": 15, "5 eV": 8.2}, "colour_CIELAB": {"L*": 72, "a*": 1, "b*": -3, "C*": 3}, "sunlight_absorbed_by_an_opaque_piece_percent": 50, "daylight_through_a_10_nm_film_percent": 29, "width_of_hyperbolic_range_eV": 0.0, "absorption_of_a_small_sphere_in_water_um2_per_um3": {"400 to 700 nm": 13, "700 to 1350 nm": 6.5}, "mean_interband_ε2_from_800_to_2500_nm": 29}, "structure": {"cell": {"a": 4.073, "c": 10.46}, "sites": [["La", "2g", 0, 0.5, 0.2536], ["Mg", "1a", 0, 0, 0], ["Rh", "1c", 0.5, 0.5, 0.5], ["Rh", "1d", 0, 0, 0.5], ["Rh", "2g", 0, 0.5, 0.8523], ["P", "1b", 0.5, 0.5, 0], ["P", "2g", 0, 0.5, 0.6282]], "relaxed_in": "r²SCAN", "starting_structure": "a calculated one from the Alexandria database"}, "ground_state": {"method": "r²SCAN", "program": "dft", "energy_above_hull_meV_per_atom": 57, "magnetic_order": "none"}, "notes_on_the_results": {"notes": ["The free electrons' plasma energy is 2.92 eV (3.2 across c and 2.3 along c). The plasmon is given for light polarised across c, where the crystal conducts best. That polarisation's ε₁ first rises through zero at 0.81 eV, but with an ε₂ of 24 that is too damped to count as a plasmon. The lowest zero that is sharp, or has little loss, is the plasmon at 15.84 eV.", "For light polarised across c, the ε₂ of the transitions between bands is already over 1 at 0.3 eV, the lowest energy that is looked at, so no onset is given. A clear window, in which it stays under 1 just above the plasmon, is looked for only where the plasmon lies under 5 eV.", "The absorption of a small sphere of it in water has no strong, clear peak between 0.5 and 5 eV, but rises to 47 μm² per μm³ by 5 eV. The sphere's plasmon needs ε₁ near −3.5 and a small ε₂.", "From 5.20 eV to 5.89 eV, ε₁ is negative for one polarisation and positive for another, and that is the widest of several such stretches. But to count as hyperbolic it has to be larger in size than ε₂ in both, and no such range is 0.05 eV wide. Within that stretch it comes nearest at 5.54 eV, where ε is 0.95 + 7.5i across c and −1.0 + 7.9i along c."]}, "run_times": {"this_property": ["r²SCAN single point with independent-particle optics (10 atoms, 384 k-points, 192-point k-mesh for the optics, 155 bands, k·p interpolation between the k-points): 93 s on 4 vCPUs (AMD EPYC)."]}}